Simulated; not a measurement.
{"formula": "MnFe3Al2", "space_group": "Cmmm", "property": "surface energy and work function", "of": {"face": "(1 1 0)", "termination": "half a plane of Fe, with Al at 0.54 Å, Fe at 1.10 Å and Mn at 1.65 Å beneath it as cut"}, "method": {"name": "r²SCAN on a slab", "program": "dft", "known_error": "In our r²SCAN tests on four faces of Fe and Ni, work functions were 0.25 to 1.0 eV too low, and Fe's mean surface energy matched measurement; other magnets' are untested."}, "notes": ["The slab was started in the crystal's magnetic order, and no other was tried at the face.", "The surface stress is rough: in our test on one face of a metal, it went from 0.8 to 1.9 N/m with the mesh and the thickness.", "The moments are sizes, for each element's outermost atoms, however deep those lie. Each is within a sphere whose radius is about 0.4 of its atom's shortest bond, so a change in that bond at the face changes the value by that alone.", "The cut leaves half of one plane on each side, and a face that ends in a whole plane can have very different values.", "The slab is bare and stoichiometric. A learned potential (PET-OMat) chose its cut and starting positions, from which r²SCAN relaxed it. A reconstruction may have been missed, and no other thickness was tried.", "The remaining notes are on the crystal's structure and ground state.", "r²SCAN puts the magnetic metals Cr, Fe and Co too low in energy beside many of their compounds, so one that has been made can seem unstable, most of all where that element is among its competing phases.", "r²SCAN can give a metal moments that are too large, or that the real one lacks, and can choose the wrong order."], "caution": "The crystal's structure or ground state is in some doubt; see the notes after the results.", "values": {"surface_energy_J_per_m2": 2.2, "work_function_eV": 4.25, "tensile_surface_stress_averaged_over_directions_N_per_m": 2.0, "outer_atoms_move_out_from_slab_middle_A": {"Fe": -0.21}, "moment_within_spheres_of_topmost_atoms_μB": {"Fe": 2.8, "Mn": 3.58}, "their_moment_within_spheres_in_the_crystal_μB": {"Fe": 2.61, "Mn": 3.11}}, "structure": {"cell": {"a": 3.451, "b": 11.605, "c": 3.796}, "sites": [["Mn", "2a", 0, 0, 0], ["Fe", "2c", 0.5, 0, 0.5], ["Fe", "4j", 0, 0.1669, 0.5], ["Al", "4i", 0, 0.3385, 0]], "relaxed_in": "r²SCAN", "starting_structure": "a calculated one from the Alexandria database", "slab": {"atoms": 48, "thickness_A": 13.2, "surface_cell": {"a": 7.15, "b": 7.15, "gamma": 64.2}}}, "ground_state": {"method": "r²SCAN", "program": "dft", "energy_above_hull_meV_per_atom": 66, "magnetic_order": "ferromagnetic"}, "notes_on_the_results": {"notes": ["The cut breaks 26.1 Fe–Al (2.57 to 2.67 Å), 13.1 Fe–Fe (2.59 Å), 8.7 Mn–Al (2.55 Å), 8.7 Mn–Fe (2.57 Å) and 4.4 Al–Al (2.68 Å) bonds per nm², for the two new faces together.", "Another cut of this face gives 2.23 J/m², as the mean of its two sides.", "The remaining notes are on the crystal's structure and ground state.", "The crystal's relaxation moved far from the starting structure."]}, "run_times": {"this_property": ["The learned potential PET-OMat, first guess at the structure, which DFT may not use (6 atoms): 13 s on 4 vCPUs (AMD EPYC).", "The learned potential PET-OMat, screening and relaxations of candidate slabs, 3 runs (at most 96 atoms): from 37 s (1 face) to 3.3 min (14 faces) on 16 vCPUs, summing to 4.6 min.", "r²SCAN relaxation in a fixed cell (18 atoms, 110 k-points, spin-polarised, cell with vacuum, 5 steps): 4 s on one H100 GPU.", "r²SCAN relaxation in a fixed cell, 3 runs (spin-polarised, cell with vacuum): from 79 s (24 atoms, 66 k-points, 5 steps) to 2.4 min (48 atoms, 36 k-points, 6 steps) on 16 vCPUs (AMD EPYC), summing to 5.1 min.", "r²SCAN single point, 2 runs (spin-polarised): 92 s (18 atoms, 240 k-points, cell with vacuum) and 92 s (6 atoms, 2,880 k-points) on 4 vCPUs (Intel Xeon 6975P-C).", "r²SCAN single point, 6 runs (spin-polarised): from 26 s (6 atoms, 2,592 k-points) to 1.8 min (24 atoms, 144 k-points, cell with vacuum) on 16 vCPUs (AMD EPYC), summing to 6.3 min.", "Together these used 4.5 vCPU-hours and 4 s of an H100.", "These runs were for 4 cuts of its faces together."]}}